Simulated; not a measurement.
{"material": "amorphous Si₅₀B₂₁La₁₇Sr₁₂ oxide", "nominal_atomic_percent": {"B": 7.81, "La": 6.32, "O": 62.83, "Si": 18.59, "Sr": 4.46}, "how_its_cells_were_made": "The learned potential PET-MAD-S 1.6 cooled 6 melts of about 100 atoms (starting temperature 3700 to 4400 K) at 100 to 120 K/ps, with its pressure corrected to DFT's, to 45% of their starting temperature, and then to 300 K in a few ps. VASP, in r²SCAN+rVV10 without spin, then relaxed each glass's atoms and volume at 0 K. Springs kept the hot anions from pairing. So fast a quench leaves more disorder than a real glass has, and the composition may really crystallise or unmix.", "cell": "Number 4 of 6. One cell's values scatter about the glass's.", "atoms_in_the_cell": {"B": 8, "La": 6, "O": 64, "Si": 19, "Sr": 5}, "structure": {"method": "A learned potential's quench, last relaxed in r²SCAN+rVV10 by our DFT code.", "cubic_cell_side_angstrom": 11.162, "positions_angstrom": {"B": [[7.95, 6.1, 7.99], [1.02, 0.7, 7.54], [4.13, 7.13, 6.71], [0.64, 6.17, 8.63], [8.34, 10.82, 4.15], [8.24, 3.2, 9.85], [2.53, 3.25, 6.36], [3.67, 0.5, 7.56]], "La": [[6.89, 6.34, 0.14], [9.94, 0.19, 9.96], [5.25, 4.46, 8.16], [10.86, 1.61, 4.92], [1.68, 2.86, 9.52], [1.64, 9.04, 8.07]], "O": [[10.42, 9.08, 9.04], [7.97, 5.14, 7.01], [11.12, 5.01, 9.1], [4.84, 7.97, 5.76], [2.62, 6.93, 2.61], [6.51, 6.08, 2.6], [3.39, 7.73, 7.65], [6.86, 6.22, 8.78], [8.64, 4.56, 10.09], [0.75, 6.41, 7.28], [9.09, 6.89, 8.13], [2.45, 10.78, 1.64], [10.8, 4.52, 0.49], [0.57, 8.57, 3.04], [2.51, 4.84, 10.79], [7.97, 8.55, 9.83], [10.72, 11.15, 3.0], [6.18, 8.99, 7.85], [3.61, 10.78, 6.44], [0.7, 11.01, 6.56], [10.49, 3.31, 2.9], [7.51, 7.93, 5.93], [6.08, 10.18, 5.51], [3.46, 3.38, 5.28], [6.97, 8.8, 1.2], [7.78, 10.98, 8.72], [1.09, 7.09, 9.46], [1.09, 0.91, 10.84], [3.95, 2.75, 10.4], [2.93, 3.58, 7.63], [5.17, 5.06, 10.62], [7.96, 4.69, 4.45], [10.26, 5.2, 5.56], [5.44, 3.44, 3.69], [8.93, 2.25, 10.51], [4.1, 1.53, 2.4], [5.14, 1.26, 5.04], [5.97, 3.32, 6.29], [9.42, 9.02, 1.96], [4.11, 4.03, 1.64], [7.6, 10.66, 2.98], [1.33, 2.74, 6.05], [4.8, 0.98, 8.04], [9.7, 6.81, 10.61], [7.16, 2.98, 9.05], [5.85, 9.95, 10.21], [2.37, 0.75, 8.1], [4.86, 7.81, 0.3], [1.21, 6.7, 4.82], [3.96, 10.44, 3.8], [8.68, 7.15, 3.79], [8.32, 11.03, 0.55], [8.92, 9.72, 4.75], [10.23, 7.82, 5.81], [2.31, 9.69, 10.3], [8.85, 5.21, 2.01], [4.34, 5.83, 6.47], [9.16, 2.91, 6.12], [8.5, 0.89, 4.63], [0.25, 9.88, 0.72], [4.97, 10.46, 1.33], [0.15, 5.96, 2.58], [6.34, 2.51, 1.33], [0.09, 1.37, 8.3]], "Si": [[7.94, 5.79, 3.27], [3.86, 11.1, 2.32], [8.11, 9.88, 1.64], [6.99, 9.64, 9.08], [9.41, 7.9, 9.37], [5.54, 9.22, 0.48], [6.16, 8.74, 6.27], [11.15, 6.48, 5.86], [10.44, 4.69, 2.1], [10.87, 9.73, 2.28], [4.98, 2.87, 5.14], [1.16, 7.06, 3.23], [10.1, 5.22, 10.38], [5.07, 2.83, 2.21], [1.62, 10.66, 0.22], [8.85, 8.15, 5.04], [8.84, 4.43, 5.82], [3.92, 4.18, 0.01], [4.65, 10.91, 5.19]], "Sr": [[2.54, 7.25, 0.18], [4.37, 5.87, 3.89], [8.56, 1.91, 2.05], [7.32, 1.4, 6.83], [5.92, 1.28, 10.34]]}}, "density": {"method": "The volume that VASP's r²SCAN+rVV10 gave after the learned potential's quench.", "known_error": "It was 4% from the measured density (root mean square) in 45 oxide glasses and dense films.", "g_per_cm3": 3.48}, "thermal_conductivity": {"method": "Calculated by the harmonic theory of Allen and Feldman, in r²SCAN+rVV10 without spin, by our plane-wave PAW DFT code. That relaxed the cell's atoms again at its volume, to 0.003 eV/Å, and found its force constants by perturbation theory, at 500 eV and Γ. They were interpolated to 4×4×4 wavevectors, with the long-ranged forces of the Born charges. A mode's diffusivity sums its couplings to the others by the heat flux, and we gave that sum's delta function a Gaussian's standard deviation of 1.3 meV, which is four spacings of the lower half of the modes. The modes have Bose–Einstein statistics, and the structure is frozen at every temperature. Anharmonicity, the long free paths of sound waves, any electrons' heat and a film's interfaces are left out.", "known_error": "It usually reads low, and it failed its check on films. For about 55 bulk oxide glasses at room temperature, it gave a median 0.8 of the measured value, and 0.65 to 1.1 for eight in ten. About a quarter of those were measured as diffusivities, which we multiplied by our own heat capacities. For 19 oxide and nitride films the median was 0.8 too, but that range was 0.5 to 1.6, and it predicted the changes between one laboratory's films no better than assuming none. In–Zn and In–Ga–Zn oxides read 0.45 to 0.75, and no oxide of Hf or Zr could be checked. Other temperatures are nearly unchecked, and the cold values can be much lower still, as Si₃N₄'s was at 100 K.", "at_300_k_w_per_m_k": 0.622, "along_x_y_and_z_at_300_k_w_per_m_k": [0.548, 0.557, 0.76], "by_temperature_w_per_m_k": {"100 K": 0.364, "150 K": 0.469, "200 K": 0.537, "250 K": 0.586, "300 K": 0.622, "400 K": 0.672, "500 K": 0.704, "600 K": 0.726}}, "dielectric_response": {"method": "Perturbation theory in r²SCAN+rVV10 by our DFT code, on a shifted 2×2×2 mesh, with the ions' part from the harmonic modes at Γ. One soft mode can dominate that part in a cell.", "known_error": "These weren't themselves checked against measurements. In 356 oxide cells both constants were a median 2% above those of a method in VASP, whose static constant erred by about 25% against measured oxides. That one was 1.6 to 1.8 times too high for five of nine films with much La or Zr, and only 0.4 to 0.6 of the four highest measured constants, those of Nb₂O₅, SrTa₂O₆, LaLuO₃ and a bismuth borate.", "electronic_dielectric_constant": 2.72, "static_dielectric_constant": 8.34, "mean_born_charges_e": {"B": 2.2, "La": 3.96, "O": -1.8, "Si": 3.24, "Sr": 2.47}}, "run_times": ["r²SCAN+rVV10 relaxation, perturbation theory with a field and Allen–Feldman sums in our DFT code (102 atoms): 439 s on 16 vCPUs (AMD EPYC)."]}